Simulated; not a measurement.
{"formula": "Bi2MgZrO6", "space_group": "R3", "property": "elastic stiffness", "method": {"name": "r²SCAN, from the stresses under strains of about 1% with the atoms relaxed, at 0 K", "program": "dft", "known_error": "In our tests of r²SCAN on semiconductors and insulators without moments, the bulk modulus was typically 6% from the measured one (167 crystals), and the shear modulus 4%, mostly too high (57)."}, "notes": ["The constants are the independent ones, in Voigt's notation, with x along a and y in the plane of a and b.", "The first three moduli are a polycrystal's, as Hill's means of Reuss's and Voigt's bounds, and they give the sound speeds and the Debye temperature. The hydrostatic bulk modulus is a single crystal's, in the limit of zero pressure. The minimum conductivity is Cahill's estimate of what vibrations alone would carry in the same solid fully disordered, at high temperature, and isn't the crystal's.", "An elastically stable crystal can still have unstable vibrations.", "The values leave out spin–orbit coupling.", "The remaining notes are on the crystal's structure and ground state.", "With spin–orbit coupling a gap in r²SCAN is usually too narrow, so it needn't be nearer the real one than the gap without."], "caution": "Some of these results are doubtful; see the notes after them.", "structure": {"cell": {"a": 5.743, "c": 14.382}, "sites": [["Bi", "3a", 0, 0, 0], ["Bi", "3a", 0, 0, 0.4965], ["Mg", "3a", 0, 0, 0.7131], ["Zr", "3a", 0, 0, 0.2148], ["O", "9b", 0.097, 0.3609, 0.7764], ["O", "9b", 0.1042, 0.7475, 0.277]], "relaxed_in": "r²SCAN", "starting_structure": "a calculated one from the Alexandria database"}, "values": {"bulk_modulus_GPa": 84.7, "shear_modulus_GPa": 33.7, "young_modulus_GPa": 89.2, "poisson_ratio": 0.32, "elastically_stable": true, "elastic_constants_GPa": {"C11": 175, "C12": 92.0, "C13": 32.5, "C33": 128, "C44": 33.4, "C14": 24.2, "C15": 1.7}, "density_g_per_cm3": 7.63, "hydrostatic_bulk_modulus_GPa": 81.5, "bulk_modulus_bounds_GPa": [81.5, 87.9], "shear_modulus_bounds_GPa": [24.4, 43.0], "universal_anisotropy_index": 3.9, "bulk_over_shear_modulus": 2.51, "young_moduli_along_x_y_z_GPa": [79.8, 79.8, 120], "linear_compressibilities_along_x_y_z_per_TPa": [2.98, 2.98, 6.32], "longitudinal_sound_speed_km_per_s": 4.12, "transverse_sound_speed_km_per_s": 2.1, "mean_sound_speed_km_per_s": 2.35, "debye_temperature_K": 293, "minimum_lattice_thermal_conductivity_W_per_m_K": 0.81}, "ground_state": {"method": "r²SCAN", "program": "dft", "energy_above_hull_meV_per_atom": 48, "magnetic_order": "none"}, "notes_on_the_results": {"notes": ["The crystal is so anisotropic that its polycrystal's shear modulus, and what follows from that, is only a rough guide.", "The remaining notes are on the crystal's structure and ground state.", "Without spin–orbit coupling, a wide gap in r²SCAN of an oxide of Bi is typically within about 10% of the measured edge of absorption."]}, "run_times": {"this_property": ["r²SCAN relaxation in a fixed cell for the elastic constants, 4 runs (10 atoms, 5×5×5 k-mesh, 6 steps): 15 to 19 s each on 16 vCPUs (AMD EPYC), summing to 69 s.", "r²SCAN relaxation in a fixed cell for the elastic constants (10 atoms, 5×5×5 k-mesh, 3 steps): 16 s on 4 vCPUs (AMD EPYC).", "Together these used 19 vCPU-minutes."]}}